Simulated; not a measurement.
{"step": "SiClI2* → SiClI* + I*", "face": "tetragonal MoSi₂(110)", "about": "Part of a network of reactions for the thermal atomic layer deposition of MoSi2 on itself. The slab was cut from the crystal at rev-vdW-DF2's lattice (a = 3.215, c = 7.867 Å), and is 6.8 Å thick, with its lowest 50% of atoms held and Mo and Si outermost. In rev-vdW-DF2 its surface energy is 8% above that of the lowest face that was tried, (112), at chemical potentials midway between those of the film's equilibria with its two neighbouring solids. In rev-vdW-DF2's tests of this slab with Cl, CO and an adatom, a finer k-mesh than the energies' moved an energy of adsorption by up to 0.005 eV (0.2%), a wider cell (where the site was the same) by 0.007 eV (0.3%), and more held layers by 0.04 eV (2.1%), where the percentages are of those energies' mean size. The film is taken to be this form of the crystal, though it may grow in another, or be amorphous.", "method": "Plane-wave PAW DFT in our DFT code. rev-vdW-DF2 made the structures and vibrations, from starts that learned potentials proposed, and r²SCAN+rVV10, optB88-vdW and RPBE are single points on those structures. optB88-vdW is close kin to rev-vdW-DF2, so their agreement shows little, and RPBE has no dispersion, so it binds large fragments too weakly. A star marks what is adsorbed. Each fragment is alone in its cell on a clean face, where a film that grows is crowded and rough. Energies are electronic, with no zero-point energy unless they say so. The slab is Mo28Si56, with its lowest 42 atoms held, in a cell of 1.25 nm² by 25 Å, with a dipole correction. Its k-mesh is 2×2 shifted for structures and 3×3 for energies, which are extrapolated from a Gaussian smearing of 0.2 eV. Each energy had a search for lower electronic states. rev-vdW-DF2's also tested for a magnet, and the other methods have spin only where it found one. Wavenumbers are with the slab held still, so by the reduced mass the stretch of a bond to one of its atoms is too low, by up to about half where that atom is much the lighter. Reactants and products are each at their lowest found, and apart, from runs that aren't among those timed here. Atoms count as bonded within 1.22 times the sum of their covalent radii plus 0.1 Å, and hollows of different stacking aren't told apart.", "search": "The learned potential PET-MAD began 18 scans and 40 guesses with the bonds half made, and refined the lowest, which it also tried at 24 other places. Another learned potential climbed from 32 copies of the lowest tops. DFT tried 2 of the lowest paths, and a lower one may exist. Moves between sites and conformers are taken to be faster than the step. One calculator jumped between all these structures, which is the likely cause of any warning on its trajectory's energy.", "known_errors": ["Against 15 barriers of small molecules on Ru, Rh, Ir and NiAl, derived from measurements (three are those of functionals that match molecular beams, one of them RPBE), the mean absolute error was 0.41 eV (46% of the mean size) in rev-vdW-DF2, 0.50 (55%) in r²SCAN+rVV10, 0.35 (39%) in optB88-vdW and 0.16 (18%) in RPBE. On average rev-vdW-DF2 put the 7 from the gas 0.56 eV (77%) too low, the 5 splittings on the surface 0.29 eV (31%) too low and the 3 recombinations 0.28 eV (22%) too high. In rev-vdW-DF2, 29 differences between them of over 0.2 eV (0.87 on average) were 58% off, and 86% had the right sign. So rev-vdW-DF2 missed our pass mark (0.2 eV and 25%, with differences under 50% off and 85% right in sign). RPBE met it. Trends between faces are barely tested. No measured case had a halogen, a precursor or a large ligand, or was on Mo or a silicide.", "A random 162 steps were searched again on PET-MAD alone, about three times as hard and from another seed. In rev-vdW-DF2 its top was over 0.1 eV lower (about 14% of a typical barrier) in 24, and that much higher in 11. Only 10 of the lower ones were converged saddles that lead to the products, and those were at most 0.5 eV lower.", "As a test of the program alone, VASP made r²SCAN+rVV10 single points on the same structures for 1099 steps of smaller fragments without spin. Its barriers differed from our DFT code's by a mean 0.004 eV (0.6% of their mean size), and by at most 0.03."], "outcome": "The top is a saddle that was converged on DFT's forces, with a negative curvature along its mode. DFT relaxations from its two sides gave the structures before and after it. Those could stop at 0.05 eV/Å, so either may be a shelf and no true minimum.", "top_above_the_reactants_eV": {"rev-vdW-DF2": 0.12, "r²SCAN+rVV10": 0.15, "optB88-vdW": 0.11, "RPBE": 0.12, "range": "0.04 eV, 32% of their mean size (0.04 eV without RPBE)"}, "reaction_energy_eV": {"rev-vdW-DF2": -0.08, "r²SCAN+rVV10": -0.03, "optB88-vdW": -0.12, "RPBE": 0.01, "range": "0.13 eV, of values near zero (0.09 eV without RPBE)", "signs": "too near zero to tell"}, "rates": {"about": "By transition-state theory, at kT/h over the highest in free energy of the top and the two sides, with no tunnelling, diffusion or count of equivalent paths. Where two fragments meet, a constant is per site, and is to be multiplied by both coverages. The adsorbate's atoms vibrate harmonically on a rigid slab, with imaginary modes and those under 50 cm⁻¹ raised to that, which understates the entropy of what is loosely bound.", "°C": [200, 300, 400], "forward": {"rev-vdW-DF2_zero_point_change_to_the_top_eV": 0.0, "rev-vdW-DF2_prefactor_over_the_top_at_300_°C_per_s": "2.3e+12", "log10_rate_constant_per_s": {"rev-vdW-DF2": [11.1, 11.3, 11.5], "r²SCAN+rVV10": [10.8, 11.1, 11.3], "optB88-vdW": [11.3, 11.5, 11.6], "RPBE": [11.1, 11.3, 11.5], "range": [0.5, 0.4, 0.3], "range_without_RPBE": [0.5, 0.4, 0.3]}}, "backward": {"rev-vdW-DF2_zero_point_change_to_the_top_eV": 0.0, "rev-vdW-DF2_prefactor_over_the_top_at_300_°C_per_s": "2.8e+12", "log10_rate_constant_per_s": {"rev-vdW-DF2": [10.3, 10.7, 11.0], "r²SCAN+rVV10": [10.5, 10.9, 11.1], "optB88-vdW": [10.0, 10.4, 10.7], "RPBE": [11.3, 11.5, 11.6], "range": [1.3, 1.1, 0.9], "range_without_RPBE": [0.5, 0.5, 0.4]}}}, "in_rev-vdW-DF2": {"apart": {"SiClI2*": "Si to 1 Mo and 1 Si; I to 1 Mo (×2)", "SiClI*": "Cl to 1 Mo; Si to 1 Mo and 2 Si; I to 1 Mo", "I*": "I to 1 Mo"}, "along_the_path": {"before": {"eV_against_the_top_on_the_structures_mesh": -0.1, "parting_Si2–I3_Å": 2.83, "bonded": "Si to 1 Mo and 1 Si; I to 1 Mo (×2)"}, "top": {"eV_against_the_top_on_the_structures_mesh": 0.0, "parting_Si2–I3_Å": 3.75, "bonded": "Si to 1 Mo and 1 Si; I to 1 Mo (×2)"}, "after": {"eV_against_the_top_on_the_structures_mesh": -0.24, "parting_Si2–I3_Å": 5.97, "bonded": "Si to 2 Mo and 2 Si; I to 1 Mo (×2)"}}, "at_the_top": {"bonds_to_the_slab_Å": {"Si2–Mo(s)": [2.4], "Si2–Si(s)": [2.9], "I3–Mo(s)": [2.8], "I4–Mo(s)": [2.87]}, "own_bonds_Å": {"Cl1–Si2": 2.08, "Si2–I4": 2.72}, "bader_charge_e": -0.55, "bader_charges_e": {"Cl1": -0.72, "Si2": 0.89, "I3": -0.41, "I4": -0.31}, "work_function_eV": {"clean": 4.45, "with_it": 4.88}, "d_band_centre_of_the_bonded_atoms_when_clean_eV": -0.11, "largest_move_of_a_slab_atom_Å": 0.11, "wavenumbers_cm-1": "29i 31 34 51 66 94 109 115 132 154 254 526", "structure_Å": "Cl1 0.00 0.00 4.05; Si2 -0.81 0.32 2.17; I3 -2.90 3.38 2.71; I4 -3.29 -0.67 2.68; Si(s) -1.63 -1.38 -0.05; Mo(s) -0.01 0.69 -0.06; Mo(s) -3.35 3.66 -0.04; Mo(s) -4.18 -0.76 -0.05"}}, "notes": ["Past the top further bonds part, to give SiCl* + 2 I*, so the path doesn't end at the equation's products, and any backward rate follows only from detailed balance."], "run_times": ["a search for a fragment's poses with the learned potential PET-MAD (88 atoms): 398 s on 16 vCPUs (AMD EPYC).", "a search for a step's saddles with the learned potential PET-MAD (88 atoms): 370 s on 16 vCPUs (Intel Xeon).", "rev-vdW-DF2 search for a saddle and its ends in our DFT code, with the learned potential PET-MAD choosing the steps, 2 runs (88 atoms): 278 to 1,005 s each on 16 vCPUs (AMD EPYC, Intel Xeon).", "rev-vdW-DF2 relaxation of a slab in our DFT code (84 atoms): 23 s on 16 vCPUs (AMD EPYC).", "rev-vdW-DF2 single point on a slab in our DFT code, with a search for lower electronic states, 3 runs (84 to 88 atoms): 23 to 313 s each on 16 vCPUs (AMD EPYC).", "r²SCAN+rVV10 single point on a slab in our DFT code, with a search for lower electronic states, 2 runs (84 to 88 atoms): 89 to 159 s each on 16 vCPUs (AMD EPYC).", "optB88-vdW single point on a slab in our DFT code, with a search for lower electronic states, 2 runs (84 to 88 atoms): 34 to 53 s each on 16 vCPUs (AMD EPYC).", "RPBE single point on a slab in our DFT code, with a search for lower electronic states, 2 runs (84 to 88 atoms): 37 to 97 s each on 16 vCPUs (AMD EPYC, Intel Xeon).", "searches for saddles and their ends with a learned potential, and not DFT (88 atoms): 24 s on one shared H100.", "rev-vdW-DF2 force constants of an adsorbate by finite differences in our DFT code (88 atoms): 1,070 s on 16 vCPUs (Intel Xeon)."]}